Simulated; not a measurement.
{"formula": "Sr2V(BO3)2", "space_group": "R-3m", "property": "altermagnetism and spin splitting", "method": {"name": "r²SCAN+U (U = 1 eV on V)", "program": "dft", "known_error": "Its classing of a given order agreed with a second analysis for all 137 antiferromagnets in our tests, so it is as sure as the calculated order and structure."}, "notes": ["These values belong to the calculated collinear order, which may well not be the real one, and another order would have others.", "The remaining notes are on the crystal's structure and ground state.", "In our tests on oxides, the gap in r²SCAN with a U missed measured ones by 0.5 eV on average, and was about as often too wide as too narrow.", "r²SCAN+U can choose the wrong magnetic order, or give one to a crystal that really has none."], "caution": "The crystal's structure or ground state is in some doubt; see the notes after the results.", "values": {"is_altermagnet": false, "largest_spin_moment_within_a_sphere_μB": 2.25}, "structure": {"cell": {"a": 5.206, "c": 16.4}, "sites": [["Sr", "6c", 0, 0, 0.219], ["V", "3a", 0, 0, 0], ["B", "6c", 0, 0, 0.4166], ["O", "18h", 0.1528, 0.8472, 0.5825]], "relaxed_in": "r²SCAN+U (U = 1 eV on V)", "starting_structure": "a calculated one from the Alexandria database"}, "ground_state": {"method": "r²SCAN+U", "program": "dft", "energy_above_hull_meV_per_atom": 12, "magnetic_order": "antiferromagnetic"}, "notes_on_the_results": {"notes": ["In the calculated order, spins are opposed in 2/3 of the V–V pairs at 5.21 Å and in 2/3 at 6.24 Å. The real crystal's pattern can be another.", "It isn't an altermagnet, since a translation takes one spin's atoms to the other's, which makes the two spins' bands the same at every k-point. None of the orders that were searched is one.", "The remaining notes are on the crystal's structure and ground state.", "The lowest calculated mixture of competing phases rests on the fitted energy of V, with which that metal's compounds are usually off by 0.1 eV for each of its atoms, and seldom by over 0.3. Alloys and other metal-rich compounds of V are left out in r²SCAN+U, and one of them might lower the mixture."]}}